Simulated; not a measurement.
{"formula": "TaVF6", "space_group": "R-3m", "property": "phonon spectrum", "method": {"name": "harmonic phonons by finite displacements in r²SCAN+U", "program": "Our DFT code for the forces and phonopy 4.13 for the interpolation, with our own scripts for the force constants and sums", "known_error": "In our tests of r²SCAN, 11 of 136 crystals with a measured structure had an imaginary mode, and in 7 crystals whose lowest mode was at 20i to 73i cm⁻¹, VASP's lay within 9 cm⁻¹ of it."}, "notes": ["The force constants are from frozen waves at 4 distinct wavevectors, on a superlattice that is at least 11 Å across.", "The LO–TO splitting is from Born charges and ε∞ found by perturbation theory in our DFT code with PBEsol+U, on the crystal as relaxed in PBEsol+U, with a U of 2.5 eV on Ta and 2.4 eV on V, so the longitudinal modes and the highest frequency are less sure than the rest.", "The zone's boundary is listed only where a wave doubles the cell.", "The forces are those of its calculated ferrimagnetic order at 0 K.", "The dispersion's lines are in the reciprocal axes of the conventional cell, and run from Γ up to the wave that doubles the primitive cell. A point with * is interpolated, which is least sure for the lowest branches, and can make a real mode imaginary. At ζ = 0 the longitudinal modes have their shift for that direction.", "A negative frequency is an imaginary one.", "Wavevectors q are in the reciprocal axes of the conventional cell.", "The values leave out spin–orbit coupling.", "The remaining notes are on the crystal's structure and ground state.", "With spin–orbit coupling a gap in r²SCAN+U is usually too narrow, so it needn't be nearer the real one than the gap without.", "The magnetic orders were compared without spin–orbit coupling, which is strong on Ta, and can change which is lowest.", "r²SCAN+U can choose the wrong magnetic order, or give one to a crystal that really has none."], "caution": "Some of these results are doubtful; see the notes after them.", "values": {"has_imaginary_modes": true, "most_imaginary_frequency_cm-1": -30, "most_imaginary_at": "Γ", "highest_frequency_cm-1": 662, "optical_frequencies_at_gamma_cm-1": [-30, -30, -21, 136, 136, 171, 197, 213, 240, 240, 248, 248, 281, 298, 298, 483, 483, 504, 538, 538, 662], "frequencies_at_zone_boundary_cm-1": {"q = (0, 1/2, 1)": [-27, 51, 55, 85, 116, 120, 141, 151, 169, 178, 191, 200, 206, 237, 240, 296, 317, 338, 473, 507, 539, 539, 583, 650], "q = (1/2, 0, 1/2)": [83, 84, 90, 97, 105, 109, 122, 132, 175, 188, 201, 215, 221, 248, 267, 270, 273, 298, 480, 480, 508, 538, 637, 661], "q = (0, 0, 3/2)": [99, 99, 108, 108, 113, 118, 155, 155, 160, 183, 193, 224, 224, 237, 237, 276, 276, 292, 481, 481, 538, 538, 611, 659]}, "dispersion_cm-1": {"(ζ, 0, 0)": {"ζ = 0": [-30, -30, -21, 0, 0, 0, 136, 144, 171, 197, 213, 240, 240, 248, 266, 281, 299, 300, 483, 483, 504, 538, 648, 662], "ζ = 3/8*": [64, 75, 75, 80, 84, 114, 119, 131, 168, 196, 204, 222, 227, 244, 247, 289, 293, 297, 480, 486, 506, 538, 635, 661], "ζ = 3/4*": [51, 82, 83, 103, 110, 115, 133, 145, 177, 179, 196, 223, 226, 234, 241, 274, 291, 315, 481, 484, 529, 538, 615, 657], "ζ = 9/8*": [61, 77, 80, 93, 99, 114, 145, 152, 175, 184, 195, 225, 230, 235, 238, 280, 296, 298, 479, 485, 538, 539, 611, 658], "ζ = 3/2": [-27, 51, 55, 85, 116, 120, 141, 151, 169, 178, 191, 200, 206, 237, 240, 296, 317, 338, 473, 507, 539, 539, 583, 650]}, "(ζ, ζ, 0)": {"ζ = 0": [-30, -30, -21, 0, 0, 0, 136, 144, 171, 197, 213, 240, 240, 248, 266, 281, 299, 300, 483, 483, 504, 538, 648, 662], "ζ = 1/6*": [38, 50, 58, 62, 82, 97, 124, 139, 167, 196, 208, 228, 231, 242, 268, 271, 291, 304, 482, 485, 504, 538, 639, 662], "ζ = 1/4*": [53, 80, 85, 88, 93, 119, 119, 135, 163, 191, 206, 222, 223, 229, 259, 270, 295, 313, 479, 492, 505, 538, 630, 659], "ζ = 1/3*": [59, 70, 90, 100, 107, 111, 127, 138, 163, 184, 201, 213, 216, 227, 248, 280, 306, 324, 477, 505, 506, 538, 616, 655], "ζ = 1/2": [-27, 51, 55, 85, 116, 120, 141, 151, 169, 178, 191, 200, 206, 237, 240, 296, 317, 338, 473, 507, 539, 539, 583, 650]}, "(0, 0, ζ)": {"ζ = 0": [-30, -30, -21, 0, 0, 0, 136, 136, 188, 197, 213, 240, 240, 248, 248, 285, 299, 299, 483, 483, 538, 538, 616, 662], "ζ = 3/8*": [9, 9, 30, 37, 42, 42, 138, 138, 189, 193, 210, 238, 238, 247, 247, 287, 296, 296, 482, 482, 539, 539, 616, 661], "ζ = 3/4*": [56, 56, 68, 73, 77, 77, 145, 145, 184, 190, 202, 232, 232, 244, 244, 290, 290, 290, 480, 480, 540, 540, 615, 660], "ζ = 9/8*": [86, 86, 99, 101, 101, 104, 152, 152, 169, 188, 194, 226, 226, 239, 239, 281, 281, 292, 481, 481, 539, 539, 612, 659], "ζ = 3/2": [99, 99, 108, 108, 113, 118, 155, 155, 160, 183, 193, 224, 224, 237, 237, 276, 276, 292, 481, 481, 538, 538, 611, 659]}}, "density_of_states": {"bin_width_cm-1": 40, "percent_of_modes": [2, 8, 16, 7, 11, 14, 6, 9, 1, 0, 0, 3, 7, 6, 0, 4, 4], "percent_imaginary": 0.5}, "mean_frequency_cm-1": null, "zero_point_energy_meV_per_atom": null, "vibrational_entropy_J_per_K_mol_atoms": null, "isochoric_heat_capacity_J_per_K_mol_atoms": null}, "structure": {"cell": {"a": 5.892, "c": 13.105}, "sites": [["Ta", "3a", 0, 0, 0], ["V", "3b", 0, 0, 0.5], ["F", "18h", 0.1664, 0.8336, 0.5896]], "relaxed_in": "r²SCAN+U (U = 1 eV on V)", "starting_structure": "a calculated one from the Alexandria database"}, "ground_state": {"method": "r²SCAN+U", "program": "our DFT code", "energy_above_hull_meV_per_atom": 82, "magnetic_order": "ferrimagnetic"}, "notes_on_the_results": {"notes": ["There are imaginary modes at 2 of the 4 wavevectors that were calculated. The lowest calculated mode is 30i cm⁻¹ at Γ. It has 100% of its kinetic energy on F. F moves furthest. So the crystal would distort at 0 K, unless zero-point motion prevents it. Heat can make such a structure stable, which harmonic phonons can't show.", "The optical frequencies at Γ are without the shift of the longitudinal modes, which takes none above the highest.", "The sums over the modes don't count as values, since they need every mode to be real. With every imaginary mode, which is 0.5% of all, taken as a real one of the same size, the sums over the zone give a mean frequency of 268 cm⁻¹, a zero-point energy of 49.9 meV per atom, and at 298 K an entropy of 27.1 and a heat capacity of 21.0 J/(K·mol of atoms). The lowest gap in the spectrum runs from 338 to 473 cm⁻¹.", "The remaining notes are on the crystal's structure and ground state.", "Another structure of this formula, one built by analogy with a form of NbVF₆, in space group P-1, lies 7 meV per atom below the crystal.", "The crystal has moments on Ta, which has no U, and in our tests on such compounds the gap in r²SCAN+U was typically a third of HSE06's."]}, "run_times": {"this_property": ["Our DFT code, r²SCAN+U single point (8 atoms, 8×8×8 k-mesh, spin-polarised): 19 s on 4 vCPUs (AMD EPYC).", "Our DFT code, r²SCAN+U single point, 27 runs (spin-polarised): from 27 s (8 atoms, 8×8×8 k-mesh) to 73 s (16 atoms, 256 k-points) on 16 vCPUs (AMD EPYC), summing to 22 min.", "Our DFT code, PBEsol+U single point, 5 runs (8 atoms, spin-polarised): from 5 s (50 k-points, light settings) to 11 s (7×7×7 k-mesh) on 4 vCPUs (AMD EPYC), summing to 34 s.", "Our DFT code, PBEsol+U search for the lowest filling of the orbitals, 2 runs (8 atoms, 3×3×3 k-mesh, spin-polarised, light settings): 3 to 11 s each on 4 vCPUs (AMD EPYC).", "Our DFT code, PBEsol+U relaxation (8 atoms, 4×4×4 k-mesh, spin-polarised, 6 steps): 12 s on 4 vCPUs (AMD EPYC).", "Our DFT code, PBEsol+U single point with band energies, 2 runs (8 atoms, 7×7×7 k-mesh, spin-polarised): 12 s (bands at 35 k-points) and 17 s (bands at 72 k-points) on 4 vCPUs (AMD EPYC).", "Our DFT code, PBEsol+U DFPT permittivity and Born charges with their ground state (8 atoms, 5×5×5 k-mesh, further k-points of its own for the field's response, spin-polarised): 16 s on 16 vCPUs (AMD EPYC).", "phonopy, phonon spectrum and thermal properties from given force constants (8 atoms): 2 s on 4 vCPUs (AMD EPYC).", "phonopy, phonon density of states from given force constants (8 atoms): 2 s on 4 vCPUs (AMD EPYC).", "phonopy, phonon dispersion from given force constants (8 atoms): 2 s on 4 vCPUs (AMD EPYC).", "Together these used 6.1 vCPU-hours."]}}